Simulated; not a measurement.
{"formula": "Sr3Sn2MoO9", "space_group": "C2/m", "property": "refractive index and optical absorption", "method": {"name": "r²SCAN+U by independent particles, moved to HSE06's gap, without excitons, local fields, phonons or spin–orbit coupling", "program": "dft", "known_error": "We have no test on magnets, and in our tests on 54 other crystals with direct gaps over 1.2 eV, it missed the refractive index measured below the gap by 3% on average."}, "notes": ["Those differ slightly, which adds to the error of any difference between the runs, and can by itself fail a check.", "In a magnet one shift for all transitions is crude, and those within an ion's own shell, which colour many such crystals, are missing.", "Spin–orbit coupling, which is left out, may change the gap and this spectrum.", "The onsets share the error of HSE06's gap. In our one test on a magnet of a 4d or 5d metal HSE06's gap was about 2 eV wider than the measured one, and in 44 magnetic insulators of 3d metals it missed by 0.7 eV on average.", "The remaining notes are on the crystal's structure and ground state.", "The gap in r²SCAN+U may be too narrow, but a U on Mo or W can also open a gap in a crystal that is really a metal.", "r²SCAN+U can choose the wrong magnetic order, or give one to a crystal that really has none.", "With a U, an order of the d orbitals can distort a crystal far more than it really does."], "caution": "Some of these results are doubtful; see the notes after them.", "values": {"refractive_index_at_long_wavelengths": 2.03, "electronic_permittivity": 4.12, "refractive_index_at_589_nm": 2.09, "refractive_index_at_589_nm_by_polarisation": {"at 26° from a": 2.04, "at 27° from c": 2.11, "along b": 2.11}, "birefringence_at_long_wavelengths": 0.054, "birefringence_at_589_nm": 0.068, "abbe_number": null, "onset_of_direct_absorption_at_1_per_μm_eV": 3.42, "onset_above_band_gap_eV": 1.59, "onset_of_direct_absorption_at_10_per_μm_eV": 4.48, "direct_absorption_at_589_nm_per_μm": 0.091, "efficiency_of_an_ideal_solar_cell_0.5_μm_thick_by_direct_absorption_percent": 2.0}, "structure": {"cell": {"a": 9.942, "b": 5.701, "c": 7.032, "beta": 90.5}, "sites": [["Sr", "2a", 0, 0, 0], ["Sr", "4i", 0.3337, 0, 0.6717], ["Sn", "4i", 0.3367, 0, 0.1692], ["Mo", "2c", 0, 0, 0.5], ["O", "2b", 0, 0.5, 0], ["O", "4e", 0.25, 0.25, 0], ["O", "4i", 0.1865, 0, 0.361], ["O", "8j", 0.0637, 0.2464, 0.6798]], "relaxed_in": "r²SCAN+U (U = 2.7 eV on Mo)", "starting_structure": "a calculated one from the Alexandria database"}, "ground_state": {"method": "r²SCAN+U", "program": "dft", "energy_above_hull_meV_per_atom": 42, "magnetic_order": "antiferromagnetic"}, "notes_on_the_results": {"notes": ["Every transition is moved up by 0.29 eV, which makes the least direct gap 1.85 eV, as in HSE06. That is also its band gap, to within 0.02 eV.", "The transition across r²SCAN+U's least direct gap is forbidden or nearly so: its Kane energy 2|p|²/m is under 0.01 eV. The first transition at that point whose mean Kane energy is 1 eV or more lies 2.80 eV higher.", "Direct absorption that is under 1 per μm, but can still matter in a thick piece, begins at the least direct gap of 1.85 eV.", "Some polarisation reaches 1 per μm at 3.34 eV, and at 3.59 eV all of them do, a spread of 0.25 eV. The first polarisation lies at 31° from a and the last along b, 90° apart.", "Up to 9 eV, the mean ε₂, smoothed, has a peak of 4.4 at 6.0 eV.", "Light of 589 nm lies above the direct gap, so the index there is the real part of a complex one, which we haven't tested and which can change fast with the wavelength. The mean index rises by 0.0411 from 656 to 486 nm, for an Abbe number of 26.5, which doesn't count, since the crystal absorbs at or near those wavelengths.", "Sunlight (AM1.5G) offers 18.8 mA/cm² above the band gap of 1.83 eV, of which a film 500 nm thick on a mirror, with no reflection at its front, absorbs 1.5. With only the radiative loss of a perfect absorber with that gap, a film's efficiency would be 2.0%.", "HSE06 can hold up moments and open a false gap in a compound of a 4d or 5d metal that is really a metal, as many ruthenates and molybdates are.", "The remaining notes are on the crystal's structure and ground state.", "The crystal's relaxation began in space group P-3m1 with 15 atoms in the primitive cell, and didn't keep that symmetry."]}, "run_times": {"this_property": ["HSE06 single point with band energies (30 atoms, 30 k-points, bands at 5 k-points, spin-polarised): 1.8 min on 16 vCPUs (AMD EPYC).", "PBEsol+U single point, 2 runs (30 atoms, 9 k-points, spin-polarised): 15 to 16 s each on 4 vCPUs (AMD EPYC).", "PBEsol+U search for the lowest filling of the orbitals (30 atoms, 9 k-points, spin-polarised, light settings): 96 s on 4 vCPUs (AMD EPYC).", "HSE06 single point with band energies (30 atoms, 30 k-points, bands at 5 k-points, spin-polarised): 6.8 min on 32 vCPUs (AMD EPYC).", "r²SCAN+U single point with independent-particle optics, 2 runs (30 atoms, 120 k-points, spin-polarised): 54 s (1 k-point for the optics, 82 empty bands) and 33 min (127 empty bands) on 16 vCPUs (AMD EPYC).", "Together these used 13 vCPU-hours."]}}